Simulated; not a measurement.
{"formula": "YMgAu4", "space_group": "C2/m", "property": "surface energy and work function", "of": {"face": "(0 0 1)", "terminations": ["Mg, with Au at 1.04 Å beneath it as cut", "Au, with Au at 1.03 Å and Y at 2.28 Å beneath it as cut"]}, "method": {"name": "r²SCAN on a slab", "program": "dft", "known_error": "In our r²SCAN tests, work functions were 0.2 eV too low on average and up to 0.7 (37 faces of 16 crystals), and five elements' mean surface energies within 21% of measurement; compounds' are untested."}, "notes": ["The surface stress is rough: in our test on one face of a metal, it went from 0.8 to 1.9 N/m with the mesh and the thickness.", "The cut breaks 28.5 Mg–Au (2.87 to 2.99 Å) and 22.8 Au–Au (2.92 to 3.32 Å) bonds per nm², for the two new faces together.", "The slab's two sides differ, so its energy and stress are their means, and any pair of numbers is in the order of the terminations.", "The slab is bare and stoichiometric. A learned potential (PET-OMat) chose its cut and starting positions, from which r²SCAN relaxed it, with its middle held. A reconstruction may have been missed, and no other thickness was tried.", "The values leave out spin–orbit coupling."], "values": {"mean_surface_energy_J_per_m2": 1.06, "work_function_eV": [3.31, 4.54], "mean_tensile_surface_stress_averaged_over_directions_N_per_m": 0.4, "outer_atoms_move_out_from_slab_middle_A": [{"Mg": -0.3}, {"Au": -0.15}]}, "structure": {"cell": {"a": 9.475, "b": 3.7, "c": 7.093, "beta": 110.63}, "sites": [["Y", "2a", 0, 0, 0], ["Mg", "2c", 0, 0, 0.5], ["Au", "4i", 0.3377, 0, 0.1887], ["Au", "4i", 0.3372, 0, 0.6566]], "relaxed_in": "r²SCAN", "starting_structure": "a calculated one from the Alexandria database", "slab": {"atoms": 12, "thickness_A": 13.3, "surface_cell": {"a": 3.7, "b": 5.09, "gamma": 111.3}}}, "ground_state": {"method": "r²SCAN", "program": "dft", "energy_above_hull_meV_per_atom": 29, "magnetic_order": "none"}, "notes_on_the_results": {"notes": ["Another cut of this face gives 1.06 J/m²."]}, "run_times": {"this_property": ["The learned potential PET-OMat, first guess at the structure, which DFT may not use (6 atoms): 9 s on 4 vCPUs (AMD EPYC).", "The learned potential PET-OMat, screening and relaxations of candidate slabs, 3 runs (at most 112 atoms): from 35 s (1 face) to 4.1 min (15 faces) on 16 vCPUs (AMD EPYC), summing to 5.3 min.", "r²SCAN relaxation in a fixed cell, 4 runs (cell with vacuum): from 22 s (12 atoms, 100 k-points, 4 steps) to 68 s (30 atoms, 40 k-points, 4 steps) on 16 vCPUs, summing to 2.7 min.", "r²SCAN single point, 8 runs: from 26 s (6 atoms, 1,800 k-points) to 1.9 min (18 atoms, 120 k-points, cell with vacuum) on 16 vCPUs (Intel Xeon), summing to 9.3 min.", "Together these used 4.6 vCPU-hours.", "These runs were for 4 cuts of its faces together."]}}